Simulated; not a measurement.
{"molecule": "RuH2Cl2", "what": "How dichlorodihydridoruthenium ionises, takes up an electron and breaks into ions, in the gas", "formula": "H2Cl2Ru", "about": "Each species is calculated as one molecule in vacuum, in its lowest form found. Molecules are chosen to fill series, and some have never been made.", "series": ["The ions of MH2Cl2, in the gas", "The ions of RuCl2X2, in the gas", "The ions of RuHₙCl2, in the gas", "The ions of RuH₄₋ₙClₙ, in the gas", "The ions of RuH2Clₙ, in the gas", "Ions by the loss of H from MH2Cl2, in the gas", "Ions by the loss of X from RuCl2X2, in the gas", "Ions by the loss of H from RuH₄₋ₙClₙ, in the gas", "Ions by the loss of H from RuH2Clₙ, in the gas", "Ions by the loss of Cl from MH2Cl2, in the gas", "Ions by the loss of Cl from RuCl2X2, in the gas", "Ions by the loss of Cl from RuHₙCl2, in the gas", "Ions by the loss of Cl from RuH₄₋ₙClₙ, in the gas"], "method": {"program": "PySCF 2.15.1, with density fitting. Our own code converges most of its orbitals, by direct minimisation, moves the atoms, and does some of its sums in a faster order.", "structures": "Relaxed in ωB97X-D3(BJ) and def2-TZVP (def2-SVP on C and H past 12 atoms), with core potentials beyond Kr, and with diffuse s and p functions for an anion. Differences of its forces gave the harmonic vibrations. Hirshfeld's charges and spins rest on spherical, spin-restricted Hartree–Fock atoms in their ground configurations, with fractional fillings.", "search": "A neutral's shapes, conformers and spins were searched with the learned potential OrbMol-v2, and then with DFT. Each ion was relaxed in its likely spins, first in def2-SVP, from the neutral's structure, from forms that the potential proposed and, with up to 8 atoms, from stretched and bent ones. It's the lowest form that any start reached, even if its bonds changed. Other isomers weren't searched for, and may lie lower.", "energies": "Differences of single points on those structures, with all electrons and scalar relativity (X2C), in x2c-TZVPPall with diffuse s, p and d functions (on H, x2c-TZVPall with a diffuse s). Each electronic state is the lowest found in ωB97X-D3(BJ), and the other methods start from it. Open shells are unrestricted, and so is a singlet where that was found to lower it. The main method is ωB97M-V, whose VV10 term is added after convergence, and B2GP-PLYP is a double hybrid. Each species has the spin that is lowest in ωB97M-V, unless all three other functionals put another lower. PBE0, and r²SCAN more so, tend to spread a hole or an extra electron too widely, which makes such ions too stable. An anion counts only if it holds its electron, in ωB97M-V and at its own structure, since the energy of one that doesn't depends on the basis.", "CCSD(T)": "On BHandHLYP's determinant of the same state, in x2c-QZVPPall with diffuse s to f functions (on H, x2c-TZVPPall with diffuse s and p). The empty orbitals are cut to the natural ones with fillings over about 10⁻⁴, and MP2 adds the rest. The valence is correlated, with the outer core of groups 1 to 12 and the filled d shell of groups 13 and 14. It isn't extrapolated to a complete basis.", "shared_terms": "Every method's value includes the same spin–orbit shift, from two-component X2C with Boettger's screening, in a split-valence basis, with 30% exact and 70% non-collinear Slater exchange, whose spin part is scaled where a transition metal's spin would otherwise change. In tests that scaling itself lowered a state by up to 0.14 eV (2% of an ionisation energy), and which states had it isn't recorded. The shift can also miss much of a degenerate level's lowering, which matters most in small radicals of heavy metals. Adiabatic values and thresholds are for 0 K, with the same unscaled zero-point energies. Vertical ones have none. An affinity is positive where the anion lies below the neutral.", "neutrals_whose_search_was_refined_in_PBE0-D3(BJ)_in_dft": ["RuHCl2"]}, "checks_against_measurements": ["On 24 measured vertical ionisation energies of transition metals' compounds (d⁰ and d¹⁰ halides and oxides, metallocenes and two carbonyls), ωB97M-V is off by a mean of 0.22 eV (2.3%), which passes the limit of 5% that was set beforehand, as do its trends. It had no case like this one, so this counts as unchecked.", "On 23 measured adiabatic ionisation energies of transition metals' compounds (small oxides, carbonyls, Cp compounds and three monofluorides), ωB97M-V is off by a mean of 0.22 eV (2.9%), which passes the limit of 5% that was set beforehand, as do its trends. It had no case like this one, so this counts as unchecked.", "On 36 measured adiabatic electron affinities of transition metals' compounds (mostly oxides and carbonyls, with only two halides), ωB97M-V is off by a mean of 0.20 eV (9.8%), which passes the limit of 12% that was set beforehand, as do its trends. It had no case like this one, so this counts as unchecked.", "On 14 measured vertical detachment energies (two thirds of them of metal halides' closed-shell anions), ωB97M-V is off by a mean of 0.13 eV (2.7%), but that is too few to judge. It gave no value for 1 more. Its mean signed error is -2.0%, and its largest is 0.22 eV. Its differences between related molecules are 17% off, and 5 of the 5 that are clearly not zero have the right sign. The other methods' mean errors are PBE0-D3(BJ) 11.1% on 14, r²SCAN-D4 15.0% on 14, B2GP-PLYP-D3(BJ) 5.4% on 14, CCSD(T) 1.2% on 14.", "On 16 measured thresholds of dissociative ionisation (of halomethanes, three hydrides and three carbonyls), ωB97M-V is off by a mean of 0.25 eV (2.1%), which passes the limit of 3% that was set beforehand, as do its trends. It had no case like this one, so this counts as unchecked.", "Vertical affinities and the other thresholds have no check of their own."], "check_of_the_search": "120 of these molecules, of up to 25 atoms, were drawn at random and calculated again from other starts, with twice the search. Of 63 main-group ones, 59 kept their ionisation energies and adiabatic affinity within 0.05 eV (about 0.5% of an ionisation energy), and in 1 a value changed by over 0.2 eV or only one search found the ion. Of 57 with a transition metal, 54 kept their ionisation energies and adiabatic affinity within 0.05 eV (about 0.5% of an ionisation energy), and in none a value changed by over 0.2 eV or only one search found the ion.", "check_in_a_second_code": "Psi4 1.11 repeated ωB97M-V's single points for 56 small molecules drawn at random, from its own first guess and with no search for the electronic state. Of 99 adiabatic ionisation energies and affinities, 88 agree within 0.02 eV (about 0.2% of an ionisation energy, or 1% of an affinity), and 9 differ by over 0.1 eV. In 8 of those Psi4's total energies are the higher, as they would be if it stopped in a higher state. The median difference is 0.3 meV. ", "doubts": ["Some of these results are doubtful; see the notes after them."], "ionisation": {"vertical_ionisation_energy": {"eV": {"ωB97M-V": 10.17, "PBE0-D3(BJ)": 9.94, "r²SCAN-D4": 9.74, "B2GP-PLYP-D3(BJ)": 9.97, "CCSD(T)": 10.07}, "agreement": "They agree on its sign, and span 0.43 eV (4% of ωB97M-V's).", "of_which_eV": {"spin–orbit": -0.02}}, "adiabatic_ionisation_energy": {"the_ion_is": "rearranged", "eV": {"ωB97M-V": 9.0, "PBE0-D3(BJ)": 9.05, "r²SCAN-D4": 9.28, "B2GP-PLYP-D3(BJ)": 9.14, "CCSD(T)": 9.11}, "agreement": "They agree on its sign, and span 0.28 eV (3% of ωB97M-V's).", "of_which_eV": {"zero-point": -0.02, "spin–orbit": -0.01}}, "the_ion's_relaxation_from_the_neutral's_structure_in_ωB97M-V_eV": -1.17, "the_orbital_that_is_emptied_in_ωB97M-V": {"percent_on": {"Ru 4d": 98}, "rms_radius_Å": 1.0, "without_that_electron_it_is_a": "quartet"}, "notes": ["RuH2Cl2⁺ has 1 stretched or broken Ru–H bond (2.98 Å) and 1 new Cl–H contact at a bonding distance (1.29 Å).", "A spectrum is unlikely to show the adiabatic value, since that form is so unlike the neutral, and a barrier may lie between them.", "In the search's def2-SVP, the lowest form with the neutral's bonds is a doublet 1.0 eV higher, which may not be a minimum."]}, "attachment": {"vertical_electron_affinity": {"eV": {"ωB97M-V": 2.52, "PBE0-D3(BJ)": 2.33, "r²SCAN-D4": 2.16, "B2GP-PLYP-D3(BJ)": 2.4, "CCSD(T)": 2.43}, "agreement": "They agree on its sign, and span 0.36 eV (14% of ωB97M-V's).", "of_which_eV": {"spin–orbit": 0.04}}, "adiabatic_electron_affinity": {"eV": {"ωB97M-V": 2.82, "PBE0-D3(BJ)": 2.56, "r²SCAN-D4": 2.39, "B2GP-PLYP-D3(BJ)": 2.65, "CCSD(T)": 2.69}, "agreement": "They agree on its sign, and span 0.43 eV (15% of ωB97M-V's).", "of_which_eV": {"zero-point": 0.03, "spin–orbit": 0.01}}, "anion's_vertical_detachment_energy": {"eV": {"ωB97M-V": 3.05, "PBE0-D3(BJ)": 2.82, "r²SCAN-D4": 2.64, "B2GP-PLYP-D3(BJ)": 2.92, "CCSD(T)": 2.94}, "agreement": "They agree on its sign, and span 0.41 eV (13% of ωB97M-V's).", "of_which_eV": {"spin–orbit": 0.01}}, "the_ion's_relaxation_from_the_neutral's_structure_in_ωB97M-V_eV": -0.3, "the_extra_electron's_orbital_in_the_relaxed_anion_in_ωB97M-V": {"percent_on": {"Ru 4d": 79, "Cl 3p": 20}, "rms_radius_Å": 1.5, "without_that_electron_it_is_a": "triplet"}}, "breaking": {"a_threshold_is": "The least energy that an electron has to bring, for two parts at rest in their lowest forms. An ion can appear later than that, since no barrier or rate of breaking is calculated, and attachment happens only at the molecule's resonances, which aren't calculated either. A negative threshold means that the step gives out energy. To break a bond into neutrals or an ion pair, an electron usually has to excite the molecule first, which can take several eV more than the energy given. Only the breaks that are listed were calculated, and another, such as one within a ligand or the loss of H2 or HX, may need less.", "breaks": [{"parts": [{"species": "RuHCl2", "name": "dichlorohydridoruthenium", "spins": {"RuHCl2": "quartet", "RuHCl2⁺": "triplet", "RuHCl2⁻": "triplet"}, "in_ωB97M-V_eV": {"adiabatic ionisation energy": 9.77, "adiabatic electron affinity": 2.7}}, {"species": "H", "name": "hydrogen atom", "spins": {"H": "doublet", "H⁺": "singlet", "H⁻": "singlet"}, "in_ωB97M-V_eV": {"adiabatic ionisation energy": 13.45, "adiabatic electron affinity": 0.76}}], "thresholds": [{"bond dissociation energy at 0 K": "RuH2Cl2 → RuHCl2 + H", "eV": {"ωB97M-V": 2.37, "PBE0-D3(BJ)": 2.35, "r²SCAN-D4": 2.54, "B2GP-PLYP-D3(BJ)": 2.43, "CCSD(T)": 2.46}, "agreement": "They agree on its sign, and span 0.19 eV (8% of ωB97M-V's).", "of_which_eV": {"zero-point": -0.23, "spin–orbit": -0.01}}, {"dissociative ionisation": "e⁻ + RuH2Cl2 → RuHCl2⁺ + H + 2 e⁻", "eV": {"ωB97M-V": 12.14, "PBE0-D3(BJ)": 11.99, "r²SCAN-D4": 11.99, "B2GP-PLYP-D3(BJ)": 11.97, "CCSD(T)": 12.17}, "agreement": "They agree on its sign, and span 0.20 eV (2% of ωB97M-V's).", "of_which_eV": {"zero-point": -0.19, "spin–orbit": -0.02}, "dissociation_energy_of_RuH2Cl2⁺_into_these_in_ωB97M-V_eV": 3.14}, {"dissociative ionisation": "e⁻ + RuH2Cl2 → RuHCl2 + H⁺ + 2 e⁻", "eV": {"ωB97M-V": 15.82, "PBE0-D3(BJ)": 15.98, "r²SCAN-D4": 16.15, "B2GP-PLYP-D3(BJ)": 16.01, "CCSD(T)": 16.06}, "agreement": "They agree on its sign, and span 0.33 eV (2% of ωB97M-V's).", "of_which_eV": {"zero-point": -0.23, "spin–orbit": -0.01}, "dissociation_energy_of_RuH2Cl2⁺_into_these_in_ωB97M-V_eV": 6.82}, {"dissociative attachment": "e⁻ + RuH2Cl2 → RuHCl2⁻ + H", "eV": {"ωB97M-V": -0.33, "PBE0-D3(BJ)": -0.08, "r²SCAN-D4": 0.21, "B2GP-PLYP-D3(BJ)": -0.1, "CCSD(T)": -0.08}, "agreement": "They disagree on its sign, and span 0.54 eV (164% of ωB97M-V's).", "of_which_eV": {"zero-point": -0.25, "spin–orbit": -0.02}, "dissociation_energy_of_RuH2Cl2⁻_into_these_in_ωB97M-V_eV": 2.49}, {"dissociative attachment": "e⁻ + RuH2Cl2 → RuHCl2 + H⁻", "eV": {"ωB97M-V": 1.61, "PBE0-D3(BJ)": 1.76, "r²SCAN-D4": 1.86, "B2GP-PLYP-D3(BJ)": 1.92, "CCSD(T)": 1.73}, "agreement": "They agree on its sign, and span 0.31 eV (19% of ωB97M-V's).", "of_which_eV": {"zero-point": -0.23, "spin–orbit": -0.01}, "dissociation_energy_of_RuH2Cl2⁻_into_these_in_ωB97M-V_eV": 4.43}, {"ion pair": "e⁻ + RuH2Cl2 → RuHCl2⁺ + H⁻ + e⁻", "eV": {"ωB97M-V": 11.37, "PBE0-D3(BJ)": 11.41, "r²SCAN-D4": 11.31, "B2GP-PLYP-D3(BJ)": 11.46, "CCSD(T)": 11.45}, "agreement": "They agree on its sign, and span 0.15 eV (1% of ωB97M-V's).", "of_which_eV": {"zero-point": -0.19, "spin–orbit": -0.02}}]}, {"parts": [{"species": "RuH2Cl", "name": "chlorodihydridoruthenium", "spins": {"RuH2Cl": "doublet", "RuH2Cl⁺": "quintet", "RuH2Cl⁻": "triplet"}, "in_ωB97M-V_eV": {"adiabatic ionisation energy, to RuH2Cl⁺ (rearranged)": 8.24, "adiabatic electron affinity": 2.38}, "notes": ["RuH2Cl⁺ has 1 new H–H contact at a bonding distance (0.78 Å).", "In the search's def2-SVP, the lowest form with the neutral's bonds is a triplet 0.5 eV higher, which may not be a minimum."]}, {"species": "Cl", "name": "chlorine atom", "spins": {"Cl": "doublet", "Cl⁺": "triplet", "Cl⁻": "singlet"}, "in_ωB97M-V_eV": {"adiabatic ionisation energy": 12.99, "adiabatic electron affinity": 3.59}}], "thresholds": [{"bond dissociation energy at 0 K": "RuH2Cl2 → RuH2Cl + Cl", "eV": {"ωB97M-V": 3.61, "PBE0-D3(BJ)": 3.83, "r²SCAN-D4": 4.06, "B2GP-PLYP-D3(BJ)": 3.78, "CCSD(T)": 3.78}, "agreement": "They agree on its sign, and span 0.45 eV (12% of ωB97M-V's).", "of_which_eV": {"zero-point": -0.05, "spin–orbit": -0.07}}, {"dissociative ionisation": "e⁻ + RuH2Cl2 → RuH2Cl⁺ (rearranged) + Cl + 2 e⁻", "eV": {"ωB97M-V": 11.86, "PBE0-D3(BJ)": 11.96, "r²SCAN-D4": 12.33, "B2GP-PLYP-D3(BJ)": 11.94, "CCSD(T)": 11.97}, "agreement": "They agree on its sign, and span 0.47 eV (4% of ωB97M-V's).", "of_which_eV": {"zero-point": -0.08, "spin–orbit": -0.06}, "dissociation_energy_of_RuH2Cl2⁺_into_these_in_ωB97M-V_eV": 2.86}, {"dissociative ionisation": "e⁻ + RuH2Cl2 → RuH2Cl + Cl⁺ + 2 e⁻", "eV": {"ωB97M-V": 16.6, "PBE0-D3(BJ)": 16.8, "r²SCAN-D4": 17.08, "B2GP-PLYP-D3(BJ)": 16.66, "CCSD(T)": 16.69}, "agreement": "They agree on its sign, and span 0.48 eV (3% of ωB97M-V's).", "of_which_eV": {"zero-point": -0.05, "spin–orbit": -0.04}, "dissociation_energy_of_RuH2Cl2⁺_into_these_in_ωB97M-V_eV": 7.6}, {"dissociative attachment": "e⁻ + RuH2Cl2 → RuH2Cl⁻ + Cl", "eV": {"ωB97M-V": 1.23, "PBE0-D3(BJ)": 1.54, "r²SCAN-D4": 1.78, "B2GP-PLYP-D3(BJ)": 1.43, "CCSD(T)": 1.38}, "agreement": "They agree on its sign, and span 0.55 eV (45% of ωB97M-V's).", "of_which_eV": {"zero-point": -0.14, "spin–orbit": -0.07}, "dissociation_energy_of_RuH2Cl2⁻_into_these_in_ωB97M-V_eV": 4.05}, {"dissociative attachment": "e⁻ + RuH2Cl2 → RuH2Cl + Cl⁻", "eV": {"ωB97M-V": 0.03, "PBE0-D3(BJ)": 0.31, "r²SCAN-D4": 0.49, "B2GP-PLYP-D3(BJ)": 0.27, "CCSD(T)": 0.26}, "agreement": "They leave its sign open, as one is within 0.05 eV of zero, and span 0.46 eV.", "of_which_eV": {"zero-point": -0.05, "spin–orbit": -0.03}, "dissociation_energy_of_RuH2Cl2⁻_into_these_in_ωB97M-V_eV": 2.85}, {"ion pair": "e⁻ + RuH2Cl2 → RuH2Cl⁺ (rearranged) + Cl⁻ + e⁻", "eV": {"ωB97M-V": 8.27, "PBE0-D3(BJ)": 8.44, "r²SCAN-D4": 8.76, "B2GP-PLYP-D3(BJ)": 8.43, "CCSD(T)": 8.45}, "agreement": "They agree on its sign, and span 0.49 eV (6% of ωB97M-V's).", "of_which_eV": {"zero-point": -0.08, "spin–orbit": -0.02}}]}], "notes": ["In ωB97M-V the lowest dissociative ionisation here is e⁻ + RuH2Cl2 → RuH2Cl⁺ (rearranged) + Cl + 2 e⁻, at 11.86 eV. Another is lower in r²SCAN-D4.", "Of the thresholds given, the lowest whose ion keeps its own bonds is e⁻ + RuH2Cl2 → RuHCl2⁺ + H + 2 e⁻, at 12.14 eV.", "In ωB97M-V the lowest dissociative attachment here is e⁻ + RuH2Cl2 → RuHCl2⁻ + H, at -0.33 eV. It's the lowest in the other methods too."]}, "structures": [{"species": "RuH2Cl2", "spin": "triplet", "⟨S²⟩_in_ωB97M-V": 2.01, "spins_relaxed": ["singlet", "triplet", "quintet"], "electronic_energies_of_other_low_spins_over_this_one_eV": {"singlet": {"ωB97M-V": 0.33, "PBE0-D3(BJ)": 0.33, "r²SCAN-D4": 0.32, "B2GP-PLYP-D3(BJ)": 0.34, "note": "This is a mixture of spins (⟨S²⟩ is 1.00 in ωB97M-V), so the pure singlet's gap may differ much. It's probably about twice as large."}}, "starts_relaxed": {"by the learned potential": 42, "by DFT": 17}, "in_ωB97X-D3(BJ)": {"parts": [{"part": "Ru", "count": 1, "Hirshfeld_charge_e": 0.43, "Hirshfeld_spin": 1.54}, {"part": "H", "count": 2, "distances_Å": {"Ru–H": 1.534}, "Hirshfeld_charge_e": -0.02, "Hirshfeld_spin": -0.02}, {"part": "Cl", "count": 2, "distances_Å": {"Ru–Cl": 2.192}, "Hirshfeld_charge_e": -0.2, "Hirshfeld_spin": 0.24}], "angles_degrees": {"Cl–Ru–Cl": [167], "Cl–Ru–H": [95], "H–Ru–H": [84]}, "zero_point_energy_eV": 0.468, "harmonic_wavenumbers_cm⁻¹": "100 125 395 435 587 588 709 2288 2327", "atoms_Å": "Ru 0.000 0.000 0.000; H -0.566 1.311 -0.560; H -0.988 0.263 1.143; Cl 1.696 0.955 1.009; Cl -1.370 -1.284 -1.132"}}, {"species": "RuH2Cl2⁺", "spin": "quartet", "⟨S²⟩_in_ωB97M-V": 3.77, "spins_relaxed": ["doublet", "quartet"], "electronic_energies_of_other_low_spins_over_this_one_eV": {"doublet": {"ωB97M-V": 0.47, "PBE0-D3(BJ)": 0.62, "r²SCAN-D4": 0.65, "B2GP-PLYP-D3(BJ)": 0.59}}, "starts_relaxed": {"by the learned potential": 44, "by DFT": 18}, "in_ωB97X-D3(BJ)": {"parts": [{"part": "Ru", "count": 1, "Hirshfeld_charge_e": 0.64, "Hirshfeld_spin": 2.54}, {"part": "H", "count": 1, "distances_Å": {"Ru–H": 1.546}, "Hirshfeld_charge_e": 0.0, "Hirshfeld_spin": -0.03}, {"part": "H", "count": 1, "distances_Å": {"Ru–H": 2.977}, "Hirshfeld_charge_e": 0.2, "Hirshfeld_spin": 0.01}, {"part": "Cl", "count": 1, "distances_Å": {"Ru–Cl": 2.468}, "Hirshfeld_charge_e": 0.14, "Hirshfeld_spin": 0.06}, {"part": "Cl", "count": 1, "distances_Å": {"Ru–Cl": 2.121}, "Hirshfeld_charge_e": 0.01, "Hirshfeld_spin": 0.42}], "angles_degrees": {"Cl–Ru–Cl": [179], "Cl–Ru–H": [25, 89, 90, 153], "H–Ru–H": [64]}, "zero_point_energy_eV": 0.452, "harmonic_wavenumbers_cm⁻¹": "52 89 91 245 486 543 662 2221 2905", "atoms_Å": "Ru 0.000 0.000 0.000; H -0.790 1.233 -0.495; H 0.226 2.437 1.694; Cl 0.781 1.300 1.948; Cl -0.697 -1.075 -1.691"}}, {"species": "RuH2Cl2⁻", "spin": "doublet", "⟨S²⟩_in_ωB97M-V": 0.76, "spins_relaxed": ["doublet", "quartet"], "starts_relaxed": {"by the learned potential": 30, "by DFT": 15}, "in_ωB97X-D3(BJ)": {"parts": [{"part": "Ru", "count": 1, "Hirshfeld_charge_e": 0.12, "Hirshfeld_spin": 0.9}, {"part": "H", "count": 2, "distances_Å": {"Ru–H": 1.534}, "Hirshfeld_charge_e": -0.1, "Hirshfeld_spin": -0.01}, {"part": "Cl", "count": 2, "distances_Å": {"Ru–Cl": 2.317}, "Hirshfeld_charge_e": -0.46, "Hirshfeld_spin": 0.06}], "angles_degrees": {"Cl–Ru–Cl": [167], "Cl–Ru–H": [95], "H–Ru–H": [71]}, "zero_point_energy_eV": 0.44, "harmonic_wavenumbers_cm⁻¹": "104 119 304 332 478 489 770 2213 2283", "atoms_Å": "Ru 0.000 0.000 0.000; H -0.721 1.319 -0.306; H -0.980 0.317 1.137; Cl 1.831 0.992 1.017; Cl -1.477 -1.331 -1.190"}}], "notes_on_the_results": {"doubts": ["One start of RuH2Cl rearranged or fell apart, and ended 0.3 eV lower in the search's def2-SVP. The values are for the intact form.", "The triplet of RuH2Cl⁺ lies too close to its quintet to be sure of its spin."]}, "run_times": ["search over shapes, conformers and spins, with the learned potential OrbMol-v2, 2 runs (4 to 5 atoms): 19 s each on 4 vCPUs (Intel Xeon).", "ωB97X-D3(BJ) relaxations of a neutral species, with its vibrations, and its single points in four functionals and with spin–orbit coupling, and its ions at that structure, its Hartree–Fock orbitals and its dipole in small fields, in PySCF, 5 runs (1 to 5 atoms): 6 to 926 s each on 4 vCPUs (AMD EPYC, Intel Xeon).", "CCSD(T) in a quadruple-zeta basis, in PySCF, 15 runs (4 to 5 atoms): 134 to 845 s each on 8 vCPUs (AMD EPYC, Intel Xeon).", "search over the ions' shapes, conformers and spins, with the learned potential OrbMol-v2, 3 runs (4 to 5 atoms): 27 to 36 s each on 4 vCPUs (AMD EPYC, Intel Xeon).", "ωB97X-D3(BJ) relaxations of a cation, with its vibrations, and its single points in four functionals and with spin–orbit coupling, in PySCF, 5 runs (1 to 5 atoms): 4 to 1,016 s each on 4 vCPUs (AMD EPYC, Intel Xeon).", "ωB97X-D3(BJ) relaxations of an anion, with its vibrations, and its single points in four functionals and with spin–orbit coupling, in PySCF, 5 runs (1 to 5 atoms): 4 to 978 s each on 4 vCPUs (AMD EPYC, Intel Xeon).", "CCSD(T) in a quadruple-zeta basis, in PySCF, 6 runs (1 atoms): 4 to 10 s each on 4 vCPUs (AMD EPYC)."]}